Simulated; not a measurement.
{"series": "a molecule that takes the H off one passivated site (at H133, a dangling bond on Si, backed by two Si and one O) in a stack of SiO₂ on Si(001), by the molecule", "what_changes": "the molecule", "about": "These values are gathered from the members' own records, and the series may have further members that aren't given here. A pair of members is compared in the methods that have both. The methods disagree on it if two put it in opposite orders, each by more than any stated margin, and it's otherwise too close to tell if one is within that margin. Signs are counted likewise. A percentage is null where the mean size is within the margin. Agreement between methods doesn't show that they're right.", "quantities": [{"quantity": "the barrier from the start, in eV", "methods_and_checks": [{"for": ["HCl", "HF"], "about": "Plane-wave PAW DFT, with waves that fade out about a cutoff of 510 eV and end at 561, the one k-point (¼, ¼, ¼) and 0.01 eV of Gaussian smearing. A learned potential proposed each route, and r²SCAN and HSE06 each relaxed its ends and its elastic band, unless a member's note says otherwise. The other hybrids are single points on HSE06's path, and the other functionals on r²SCAN's. Each member has its own lowest route, so the partner atoms can differ, as well as what the series changes. A route has a start and an end. Each is this route's own local minimum, with the reactants or the products side by side, and their lowest form can lie well under it. A site alone was relaxed once from the clean stack's structure, with no search for lower forms. Against 10 measured activation energies of H₂'s reaction with dangling bonds and of the H's loss, with zero-point terms, HSE06 was 0.35 eV off on average (16% of their size). That missed our marks, but beat predicting no change between like cases. The others' mean misses were: HISS 0.36 eV (17%), r²SCAN 0.39 eV (18%). At the Si and Ge of a channel, its barriers counted from H₂ in the gas were on average 0.33 eV too low (21%), and its energies to free an H atom 0.48 eV too high (18%). Some of the measured barriers count from H₂ dissolved in the oxide, which could move that first error by 0.1 eV (6%) either way. Those are all in Si, SiGe, SiC or SiO₂, and no other material's, passivant's or step's energy was checked."}, {"for": ["H₂", "H₂O", "NH₃"], "about": "Plane-wave PAW DFT, with waves that fade out about a cutoff of 510 eV and end at 561, the one k-point (¼, ¼, ¼) and 0.01 eV of Gaussian smearing. A learned potential proposed each route, and r²SCAN and HSE06 each relaxed its ends and its elastic band, unless a member's note says otherwise. The other hybrids are single points on HSE06's path, and the other functionals on r²SCAN's. Each member has its own lowest route, so the partner atoms can differ, as well as what the series changes. A route has a start and an end. Each is this route's own local minimum, with the reactants or the products side by side, and their lowest form can lie well under it. Against 10 measured activation energies of H₂'s reaction with dangling bonds and of the H's loss, with zero-point terms, HSE06 was 0.35 eV off on average (16% of their size). That missed our marks, but beat predicting no change between like cases. The others' mean misses were: HISS 0.36 eV (17%), r²SCAN 0.39 eV (18%). At the Si and Ge of a channel, its barriers counted from H₂ in the gas were on average 0.33 eV too low (21%), and its energies to free an H atom 0.48 eV too high (18%). Some of the measured barriers count from H₂ dissolved in the oxide, which could move that first error by 0.1 eV (6%) either way. Those are all in Si, SiGe, SiC or SiO₂, and no other material's, passivant's or step's energy was checked."}], "members": [{"member": "HCl", "note": "In r²SCAN another route's start, with the reactants placed otherwise, lies 0.63 eV under this one's, so the barrier from there is that much higher.", "HSE06": 0.92, "HISS": 1.07, "r²SCAN": 0.87, "r²SCAN+rVV10": 0.87, "RPBE": 0.69}, {"member": "HF", "note": "In r²SCAN another route's start, with the reactants placed otherwise, lies 0.29 eV under this one's, so the barrier from there is that much higher.", "HSE06": 1.03, "HISS": 1.13, "r²SCAN": 1.02, "r²SCAN+rVV10": 1.04, "RPBE": 0.86}, {"member": "H₂", "HSE06": 2.09, "HISS": 2.23, "r²SCAN": 2.07, "r²SCAN+rVV10": 2.06, "RPBE": 2.15}, {"member": "H₂O", "note": "In r²SCAN another route's end, with the products placed otherwise, lies 0.75 eV under this one's, so the barrier from there is that much higher.", "HSE06": 1.38, "HISS": 1.47, "r²SCAN": 1.31, "r²SCAN+rVV10": 1.29, "RPBE": 1.51}, {"member": "NH₃", "HSE06": 0.85, "HISS": 0.93, "r²SCAN": 0.82, "r²SCAN+rVV10": 0.81, "RPBE": 1.01}], "agreement": {"margin": 0.05, "all methods": {"on_each_member's_sign": {"agree": 5, "disagree": 0}, "on_each_pair's_order": {"agree": 8, "disagree": 2}}, "HISS against HSE06": {"on_each_member's_sign": {"agree": 5, "disagree": 0}, "on_each_pair's_order": {"agree": 10, "disagree": 0}, "mean_difference": 0.112, "mean_absolute_difference_as_percent_of_the_mean_size": 8.9, "mean_absolute_difference_in_changes_between_members_as_percent_of_their_mean_size": 6.5}, "r²SCAN against HSE06": {"on_each_member's_sign": {"agree": 5, "disagree": 0}, "on_each_pair's_order": {"agree": 9, "disagree": 0, "too_close_to_tell": 1}, "mean_difference": -0.036, "mean_absolute_difference_as_percent_of_the_mean_size": 2.9, "mean_absolute_difference_in_changes_between_members_as_percent_of_their_mean_size": 5.1}, "r²SCAN+rVV10 against HSE06": {"on_each_member's_sign": {"agree": 5, "disagree": 0}, "on_each_pair's_order": {"agree": 10, "disagree": 0}, "mean_difference": -0.04, "mean_absolute_difference_as_percent_of_the_mean_size": 3.5, "mean_absolute_difference_in_changes_between_members_as_percent_of_their_mean_size": 7.5}, "RPBE against HSE06": {"on_each_member's_sign": {"agree": 5, "disagree": 0}, "on_each_pair's_order": {"agree": 8, "disagree": 2}, "mean_difference": -0.01, "mean_absolute_difference_as_percent_of_the_mean_size": 12.0, "mean_absolute_difference_in_changes_between_members_as_percent_of_their_mean_size": 36.7}}}, {"quantity": "the reverse barrier, in eV", "methods_and_checks": [{"for": ["HCl", "HF"], "about": "Plane-wave PAW DFT, with waves that fade out about a cutoff of 510 eV and end at 561, the one k-point (¼, ¼, ¼) and 0.01 eV of Gaussian smearing. A learned potential proposed each route, and r²SCAN and HSE06 each relaxed its ends and its elastic band, unless a member's note says otherwise. The other hybrids are single points on HSE06's path, and the other functionals on r²SCAN's. Each member has its own lowest route, so the partner atoms can differ, as well as what the series changes. A route has a start and an end. Each is this route's own local minimum, with the reactants or the products side by side, and their lowest form can lie well under it. A site alone was relaxed once from the clean stack's structure, with no search for lower forms. Against 10 measured activation energies of H₂'s reaction with dangling bonds and of the H's loss, with zero-point terms, HSE06 was 0.35 eV off on average (16% of their size). That missed our marks, but beat predicting no change between like cases. The others' mean misses were: HISS 0.36 eV (17%), r²SCAN 0.39 eV (18%). At the Si and Ge of a channel, its barriers counted from H₂ in the gas were on average 0.33 eV too low (21%), and its energies to free an H atom 0.48 eV too high (18%). Some of the measured barriers count from H₂ dissolved in the oxide, which could move that first error by 0.1 eV (6%) either way. Those are all in Si, SiGe, SiC or SiO₂, and no other material's, passivant's or step's energy was checked."}, {"for": ["H₂", "H₂O", "NH₃"], "about": "Plane-wave PAW DFT, with waves that fade out about a cutoff of 510 eV and end at 561, the one k-point (¼, ¼, ¼) and 0.01 eV of Gaussian smearing. A learned potential proposed each route, and r²SCAN and HSE06 each relaxed its ends and its elastic band, unless a member's note says otherwise. The other hybrids are single points on HSE06's path, and the other functionals on r²SCAN's. Each member has its own lowest route, so the partner atoms can differ, as well as what the series changes. A route has a start and an end. Each is this route's own local minimum, with the reactants or the products side by side, and their lowest form can lie well under it. Against 10 measured activation energies of H₂'s reaction with dangling bonds and of the H's loss, with zero-point terms, HSE06 was 0.35 eV off on average (16% of their size). That missed our marks, but beat predicting no change between like cases. The others' mean misses were: HISS 0.36 eV (17%), r²SCAN 0.39 eV (18%). At the Si and Ge of a channel, its barriers counted from H₂ in the gas were on average 0.33 eV too low (21%), and its energies to free an H atom 0.48 eV too high (18%). Some of the measured barriers count from H₂ dissolved in the oxide, which could move that first error by 0.1 eV (6%) either way. Those are all in Si, SiGe, SiC or SiO₂, and no other material's, passivant's or step's energy was checked."}], "members": [{"member": "HCl", "note": "In r²SCAN another route's start, with the reactants placed otherwise, lies 0.63 eV under this one's, so the barrier from there is that much higher.", "HSE06": 2.25, "HISS": 2.36, "r²SCAN": 2.26, "r²SCAN+rVV10": 2.24, "RPBE": 2.31}, {"member": "HF", "note": "In r²SCAN another route's start, with the reactants placed otherwise, lies 0.29 eV under this one's, so the barrier from there is that much higher.", "HSE06": 2.34, "HISS": 2.44, "r²SCAN": 2.35, "r²SCAN+rVV10": 2.33, "RPBE": 2.46}, {"member": "H₂", "HSE06": 1.53, "HISS": 1.69, "r²SCAN": 1.45, "r²SCAN+rVV10": 1.44, "RPBE": 1.34}, {"member": "H₂O", "note": "In r²SCAN another route's end, with the products placed otherwise, lies 0.75 eV under this one's, so the barrier from there is that much higher.", "HSE06": 1.15, "HISS": 1.31, "r²SCAN": 1.13, "r²SCAN+rVV10": 1.11, "RPBE": 1.01}, {"member": "NH₃", "HSE06": 0.9, "HISS": 1.05, "r²SCAN": 0.94, "r²SCAN+rVV10": 0.95, "RPBE": 0.83}], "agreement": {"margin": 0.05, "all methods": {"on_each_member's_sign": {"agree": 5, "disagree": 0}, "on_each_pair's_order": {"agree": 10, "disagree": 0}}, "HISS against HSE06": {"on_each_member's_sign": {"agree": 5, "disagree": 0}, "on_each_pair's_order": {"agree": 10, "disagree": 0}, "mean_difference": 0.136, "mean_absolute_difference_as_percent_of_the_mean_size": 8.3, "mean_absolute_difference_in_changes_between_members_as_percent_of_their_mean_size": 4.3}, "r²SCAN against HSE06": {"on_each_member's_sign": {"agree": 5, "disagree": 0}, "on_each_pair's_order": {"agree": 10, "disagree": 0}, "mean_difference": -0.008, "mean_absolute_difference_as_percent_of_the_mean_size": 2.0, "mean_absolute_difference_in_changes_between_members_as_percent_of_their_mean_size": 6.8}, "r²SCAN+rVV10 against HSE06": {"on_each_member's_sign": {"agree": 5, "disagree": 0}, "on_each_pair's_order": {"agree": 10, "disagree": 0}, "mean_difference": -0.02, "mean_absolute_difference_as_percent_of_the_mean_size": 2.4, "mean_absolute_difference_in_changes_between_members_as_percent_of_their_mean_size": 7.8}, "RPBE against HSE06": {"on_each_member's_sign": {"agree": 5, "disagree": 0}, "on_each_pair's_order": {"agree": 10, "disagree": 0}, "mean_difference": -0.044, "mean_absolute_difference_as_percent_of_the_mean_size": 7.1, "mean_absolute_difference_in_changes_between_members_as_percent_of_their_mean_size": 20.6}}}, {"quantity": "the reaction energy, in eV", "methods_and_checks": [{"for": ["HCl", "HF"], "about": "Plane-wave PAW DFT, with waves that fade out about a cutoff of 510 eV and end at 561, the one k-point (¼, ¼, ¼) and 0.01 eV of Gaussian smearing. A learned potential proposed each route, and r²SCAN and HSE06 each relaxed its ends and its elastic band, unless a member's note says otherwise. The other hybrids are single points on HSE06's path, and the other functionals on r²SCAN's. Each member has its own lowest route, so the partner atoms can differ, as well as what the series changes. A route has a start and an end. Each is this route's own local minimum, with the reactants or the products side by side, and their lowest form can lie well under it. A site alone was relaxed once from the clean stack's structure, with no search for lower forms. Against 10 measured activation energies of H₂'s reaction with dangling bonds and of the H's loss, with zero-point terms, HSE06 was 0.35 eV off on average (16% of their size). That missed our marks, but beat predicting no change between like cases. The others' mean misses were: HISS 0.36 eV (17%), r²SCAN 0.39 eV (18%). At the Si and Ge of a channel, its barriers counted from H₂ in the gas were on average 0.33 eV too low (21%), and its energies to free an H atom 0.48 eV too high (18%). Some of the measured barriers count from H₂ dissolved in the oxide, which could move that first error by 0.1 eV (6%) either way. Those are all in Si, SiGe, SiC or SiO₂, and no other material's, passivant's or step's energy was checked."}, {"for": ["H₂", "H₂O", "NH₃"], "about": "Plane-wave PAW DFT, with waves that fade out about a cutoff of 510 eV and end at 561, the one k-point (¼, ¼, ¼) and 0.01 eV of Gaussian smearing. A learned potential proposed each route, and r²SCAN and HSE06 each relaxed its ends and its elastic band, unless a member's note says otherwise. The other hybrids are single points on HSE06's path, and the other functionals on r²SCAN's. Each member has its own lowest route, so the partner atoms can differ, as well as what the series changes. A route has a start and an end. Each is this route's own local minimum, with the reactants or the products side by side, and their lowest form can lie well under it. Against 10 measured activation energies of H₂'s reaction with dangling bonds and of the H's loss, with zero-point terms, HSE06 was 0.35 eV off on average (16% of their size). That missed our marks, but beat predicting no change between like cases. The others' mean misses were: HISS 0.36 eV (17%), r²SCAN 0.39 eV (18%). At the Si and Ge of a channel, its barriers counted from H₂ in the gas were on average 0.33 eV too low (21%), and its energies to free an H atom 0.48 eV too high (18%). Some of the measured barriers count from H₂ dissolved in the oxide, which could move that first error by 0.1 eV (6%) either way. Those are all in Si, SiGe, SiC or SiO₂, and no other material's, passivant's or step's energy was checked."}], "members": [{"member": "HCl", "note": "In r²SCAN another route's start, with the reactants placed otherwise, lies 0.63 eV under this one's, so the barrier from there is that much higher.", "HSE06": -1.33, "HISS": -1.29, "r²SCAN": -1.39, "r²SCAN+rVV10": -1.38, "RPBE": -1.62}, {"member": "HF", "note": "In r²SCAN another route's start, with the reactants placed otherwise, lies 0.29 eV under this one's, so the barrier from there is that much higher.", "HSE06": -1.31, "HISS": -1.3, "r²SCAN": -1.33, "r²SCAN+rVV10": -1.29, "RPBE": -1.6}, {"member": "H₂", "HSE06": 0.56, "HISS": 0.54, "r²SCAN": 0.62, "r²SCAN+rVV10": 0.62, "RPBE": 0.81}, {"member": "H₂O", "note": "In r²SCAN another route's end, with the products placed otherwise, lies 0.75 eV under this one's, so the barrier from there is that much higher.", "HSE06": 0.23, "HISS": 0.17, "r²SCAN": 0.19, "r²SCAN+rVV10": 0.18, "RPBE": 0.49}, {"member": "NH₃", "HSE06": -0.06, "HISS": -0.12, "r²SCAN": -0.12, "r²SCAN+rVV10": -0.14, "RPBE": 0.18}], "agreement": {"margin": 0.05, "all methods": {"on_each_member's_sign": {"agree": 4, "disagree": 1}, "on_each_pair's_order": {"agree": 9, "disagree": 0, "too_close_to_tell": 1}}, "HISS against HSE06": {"on_each_member's_sign": {"agree": 5, "disagree": 0}, "on_each_pair's_order": {"agree": 9, "disagree": 0, "too_close_to_tell": 1}, "mean_difference": -0.018, "mean_absolute_difference_as_percent_of_the_mean_size": 5.4, "mean_absolute_difference_in_changes_between_members_as_percent_of_their_mean_size": 5.1}, "r²SCAN against HSE06": {"on_each_member's_sign": {"agree": 5, "disagree": 0}, "on_each_pair's_order": {"agree": 9, "disagree": 0, "too_close_to_tell": 1}, "mean_difference": -0.024, "mean_absolute_difference_as_percent_of_the_mean_size": 6.9, "mean_absolute_difference_in_changes_between_members_as_percent_of_their_mean_size": 5.3}, "r²SCAN+rVV10 against HSE06": {"on_each_member's_sign": {"agree": 5, "disagree": 0}, "on_each_pair's_order": {"agree": 9, "disagree": 0, "too_close_to_tell": 1}, "mean_difference": -0.02, "mean_absolute_difference_as_percent_of_the_mean_size": 7.4, "mean_absolute_difference_in_changes_between_members_as_percent_of_their_mean_size": 6.6}, "RPBE against HSE06": {"on_each_member's_sign": {"agree": 4, "disagree": 1}, "on_each_pair's_order": {"agree": 9, "disagree": 0, "too_close_to_tell": 1}, "mean_difference": 0.034, "mean_absolute_difference_as_percent_of_the_mean_size": 38.1, "mean_absolute_difference_in_changes_between_members_as_percent_of_their_mean_size": 30.8}}}, {"quantity": "the top's height over the separated reactants, with the site neutral, any molecule in the gas and any carrier at the band edge of Si, in eV", "methods_and_checks": [{"for": ["HCl", "HF"], "about": "Plane-wave PAW DFT, with waves that fade out about a cutoff of 510 eV and end at 561, the one k-point (¼, ¼, ¼) and 0.01 eV of Gaussian smearing. A learned potential proposed each route, and r²SCAN and HSE06 each relaxed its ends and its elastic band, unless a member's note says otherwise. The other hybrids are single points on HSE06's path, and the other functionals on r²SCAN's. Each member has its own lowest route, so the partner atoms can differ, as well as what the series changes. A route has a start and an end. Each is this route's own local minimum, with the reactants or the products side by side, and their lowest form can lie well under it. A site alone was relaxed once from the clean stack's structure, with no search for lower forms. Against 10 measured activation energies of H₂'s reaction with dangling bonds and of the H's loss, with zero-point terms, HSE06 was 0.35 eV off on average (16% of their size). That missed our marks, but beat predicting no change between like cases. The others' mean misses were: HISS 0.36 eV (17%), r²SCAN 0.39 eV (18%). At the Si and Ge of a channel, its barriers counted from H₂ in the gas were on average 0.33 eV too low (21%), and its energies to free an H atom 0.48 eV too high (18%). Some of the measured barriers count from H₂ dissolved in the oxide, which could move that first error by 0.1 eV (6%) either way. Those are all in Si, SiGe, SiC or SiO₂, and no other material's, passivant's or step's energy was checked."}, {"for": ["H₂", "H₂O", "NH₃"], "about": "Plane-wave PAW DFT, with waves that fade out about a cutoff of 510 eV and end at 561, the one k-point (¼, ¼, ¼) and 0.01 eV of Gaussian smearing. A learned potential proposed each route, and r²SCAN and HSE06 each relaxed its ends and its elastic band, unless a member's note says otherwise. The other hybrids are single points on HSE06's path, and the other functionals on r²SCAN's. Each member has its own lowest route, so the partner atoms can differ, as well as what the series changes. A route has a start and an end. Each is this route's own local minimum, with the reactants or the products side by side, and their lowest form can lie well under it. Against 10 measured activation energies of H₂'s reaction with dangling bonds and of the H's loss, with zero-point terms, HSE06 was 0.35 eV off on average (16% of their size). That missed our marks, but beat predicting no change between like cases. The others' mean misses were: HISS 0.36 eV (17%), r²SCAN 0.39 eV (18%). At the Si and Ge of a channel, its barriers counted from H₂ in the gas were on average 0.33 eV too low (21%), and its energies to free an H atom 0.48 eV too high (18%). Some of the measured barriers count from H₂ dissolved in the oxide, which could move that first error by 0.1 eV (6%) either way. Those are all in Si, SiGe, SiC or SiO₂, and no other material's, passivant's or step's energy was checked."}], "members": [{"member": "HCl", "note": "In r²SCAN another route's start, with the reactants placed otherwise, lies 0.63 eV under this one's, so the barrier from there is that much higher.", "HSE06": 1.65, "HISS": 1.69, "r²SCAN": 1.41, "r²SCAN+rVV10": 1.12, "RPBE": 2.09}, {"member": "HF", "note": "In r²SCAN another route's start, with the reactants placed otherwise, lies 0.29 eV under this one's, so the barrier from there is that much higher.", "HSE06": 1.2, "HISS": 1.24, "r²SCAN": 0.98, "r²SCAN+rVV10": 0.83, "RPBE": 1.44}, {"member": "H₂", "HSE06": 2.09, "HISS": 2.23, "r²SCAN": 2.04, "r²SCAN+rVV10": 1.95, "RPBE": 2.24}, {"member": "H₂O", "note": "In r²SCAN another route's end, with the products placed otherwise, lies 0.75 eV under this one's, so the barrier from there is that much higher.", "HSE06": 1.06, "HISS": 1.13, "r²SCAN": 0.86, "r²SCAN+rVV10": 0.66, "RPBE": 1.38}, {"member": "NH₃", "HSE06": 0.82, "HISS": 0.87, "r²SCAN": 0.61, "r²SCAN+rVV10": 0.37, "RPBE": 1.27}], "agreement": {"margin": 0.05, "all methods": {"on_each_member's_sign": {"agree": 5, "disagree": 0}, "on_each_pair's_order": {"agree": 10, "disagree": 0}}, "HISS against HSE06": {"on_each_member's_sign": {"agree": 5, "disagree": 0}, "on_each_pair's_order": {"agree": 10, "disagree": 0}, "mean_difference": 0.068, "mean_absolute_difference_as_percent_of_the_mean_size": 5.0, "mean_absolute_difference_in_changes_between_members_as_percent_of_their_mean_size": 7.3}, "r²SCAN against HSE06": {"on_each_member's_sign": {"agree": 5, "disagree": 0}, "on_each_pair's_order": {"agree": 10, "disagree": 0}, "mean_difference": -0.184, "mean_absolute_difference_as_percent_of_the_mean_size": 13.5, "mean_absolute_difference_in_changes_between_members_as_percent_of_their_mean_size": 12.8}, "r²SCAN+rVV10 against HSE06": {"on_each_member's_sign": {"agree": 5, "disagree": 0}, "on_each_pair's_order": {"agree": 10, "disagree": 0}, "mean_difference": -0.378, "mean_absolute_difference_as_percent_of_the_mean_size": 27.7, "mean_absolute_difference_in_changes_between_members_as_percent_of_their_mean_size": 27.5}, "RPBE against HSE06": {"on_each_member's_sign": {"agree": 5, "disagree": 0}, "on_each_pair's_order": {"agree": 10, "disagree": 0}, "mean_difference": 0.32, "mean_absolute_difference_as_percent_of_the_mean_size": 23.5, "mean_absolute_difference_in_changes_between_members_as_percent_of_their_mean_size": 25.6}}}, {"quantity": "the reaction energy between the separated reactants and products, in eV", "methods_and_checks": ["Plane-wave PAW DFT, with waves that fade out about a cutoff of 510 eV and end at 561, the one k-point (¼, ¼, ¼) and 0.01 eV of Gaussian smearing. A learned potential proposed each route, and r²SCAN and HSE06 each relaxed its ends and its elastic band, unless a member's note says otherwise. The other hybrids are single points on HSE06's path, and the other functionals on r²SCAN's. Each member has its own lowest route, so the partner atoms can differ, as well as what the series changes. A route has a start and an end. Each is this route's own local minimum, with the reactants or the products side by side, and their lowest form can lie well under it. A site alone was relaxed once from the clean stack's structure, with no search for lower forms. Against 10 measured activation energies of H₂'s reaction with dangling bonds and of the H's loss, with zero-point terms, HSE06 was 0.35 eV off on average (16% of their size). That missed our marks, but beat predicting no change between like cases. The others' mean misses were: HISS 0.36 eV (17%), r²SCAN 0.39 eV (18%). At the Si and Ge of a channel, its barriers counted from H₂ in the gas were on average 0.33 eV too low (21%), and its energies to free an H atom 0.48 eV too high (18%). Some of the measured barriers count from H₂ dissolved in the oxide, which could move that first error by 0.1 eV (6%) either way. Those are all in Si, SiGe, SiC or SiO₂, and no other material's, passivant's or step's energy was checked."], "members": [{"member": "HCl", "note": "In r²SCAN another route's start, with the reactants placed otherwise, lies 0.63 eV under this one's, so the barrier from there is that much higher.", "HSE06": -0.62, "HISS": -0.67, "r²SCAN": -0.83, "r²SCAN+rVV10": -1.0, "RPBE": -0.32}, {"member": "HF", "note": "In r²SCAN another route's start, with the reactants placed otherwise, lies 0.29 eV under this one's, so the barrier from there is that much higher.", "HSE06": -1.15, "HISS": -1.19, "r²SCAN": -1.34, "r²SCAN+rVV10": -1.39, "RPBE": -1.11}], "agreement": {"margin": 0.05, "all methods": {"on_each_member's_sign": {"agree": 2, "disagree": 0}, "on_each_pair's_order": {"agree": 1, "disagree": 0}}, "HISS against HSE06": {"on_each_member's_sign": {"agree": 2, "disagree": 0}, "on_each_pair's_order": {"agree": 1, "disagree": 0}, "mean_difference": -0.045, "mean_absolute_difference_as_percent_of_the_mean_size": 5.1, "mean_absolute_difference_in_changes_between_members_as_percent_of_their_mean_size": 1.9}, "r²SCAN against HSE06": {"on_each_member's_sign": {"agree": 2, "disagree": 0}, "on_each_pair's_order": {"agree": 1, "disagree": 0}, "mean_difference": -0.2, "mean_absolute_difference_as_percent_of_the_mean_size": 22.6, "mean_absolute_difference_in_changes_between_members_as_percent_of_their_mean_size": 3.8}, "r²SCAN+rVV10 against HSE06": {"on_each_member's_sign": {"agree": 2, "disagree": 0}, "on_each_pair's_order": {"agree": 1, "disagree": 0}, "mean_difference": -0.31, "mean_absolute_difference_as_percent_of_the_mean_size": 35.0, "mean_absolute_difference_in_changes_between_members_as_percent_of_their_mean_size": 26.4}, "RPBE against HSE06": {"on_each_member's_sign": {"agree": 2, "disagree": 0}, "on_each_pair's_order": {"agree": 1, "disagree": 0}, "mean_difference": 0.17, "mean_absolute_difference_as_percent_of_the_mean_size": 19.2, "mean_absolute_difference_in_changes_between_members_as_percent_of_their_mean_size": 49.1}}}]}